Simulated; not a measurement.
{"formula": "SrZnF6", "space_group": "P-1", "property": "electronic permittivity and Born charges", "method": {"name": "HSE06 perturbation theory, with the ions held, on the structure from r²SCAN, in its magnetic order", "program": "dft", "known_error": "In our tests of HSE06 on 15 magnetic insulators, beside four in which it gave no value or didn't finish, the electronic permittivity was typically 6% from the measured one, and no crystal's mean error was much over 10%, except in two compounds of Eu, whose values were 20 and 51% too high."}, "notes": ["The indices and the reflectance, at normal incidence, hold well below the gap and above the vibrations, and the polarisability is by Clausius and Mossotti's relation. A single permittivity is a mean over directions, and the single index and the reflectance follow from the mean electronic permittivity. The principal indices are listed lowest first, and the birefringence is their spread.", "Tensors have x along a and y in the plane of a and b, and a Born tensor is that of the atom at its site's listed position, with a row for each direction of the field. An element's sites are numbered in the structure's order.", "The structure's stability wasn't tested in HSE06.", "The remaining notes are on the crystal's structure and ground state.", "Where the moments lie on non-metals, the gap in r²SCAN can be far narrower than a hybrid functional's.", "r²SCAN can choose the wrong magnetic order, or give one to a crystal that really has none."], "caution": "Some of these results are doubtful; see the notes after them.", "values": {"electronic_permittivity": 3.07, "refractive_index": 1.75, "principal_refractive_indices": [1.469, 1.507, 2.183], "birefringence": 0.714, "reflectance_below_the_gap": 0.075, "electronic_polarisability_Å3_per_formula_unit": 10.2, "electronic_permittivity_tensor": [[4.12, 0.65, -0.92], [0.65, 2.46, -0.26], [-0.92, -0.26, 2.62]], "born_charges_e": [{"site": "Sr", "mean": 2.48, "tensor": [[2.23, 0.48, -0.34], [-0.12, 2.6, -0.06], [0.18, -0.19, 2.6]]}, {"site": "Zn", "mean": 2.33, "tensor": [[3.39, -0.32, 0.7], [0.43, 1.78, 0.06], [-0.6, -0.05, 1.8]]}, {"site": "F1", "mean": -0.52, "tensor": [[-0.56, 0.19, -0.13], [0.08, -0.54, -0.19], [0, -0.17, -0.46]]}, {"site": "F2", "mean": -0.59, "tensor": [[-0.65, -0.03, -0.25], [0.01, -0.56, -0.11], [-0.06, -0.01, -0.57]]}, {"site": "F3", "mean": -1.29, "tensor": [[-1.6, -0.24, 0.2], [-0.25, -1.09, 0.29], [0.28, 0.3, -1.17]]}]}, "structure": {"cell": {"a": 4.292, "b": 4.851, "c": 5.162, "alpha": 79.33, "beta": 91.16, "gamma": 82.56}, "sites": [["Sr", "1a", 0, 0, 0], ["Zn", "1h", 0.5, 0.5, 0.5], ["F", "2i", 0.1321, 0.7353, 0.6228], ["F", "2i", 0.2133, 0.4367, 0.1971], ["F", "2i", 0.4618, 0.1652, 0.7553]], "relaxed_in": "r²SCAN", "starting_structure": "a calculated one from the Alexandria database"}, "ground_state": {"method": "r²SCAN", "program": "dft", "energy_above_hull_meV_per_atom": 93, "magnetic_order": "ferromagnetic", "kind_of_order_is_decided_in_this_method": false}, "notes_on_the_results": {"notes": ["Where the gap without exact exchange is narrow or closed, as it is here, HSE06's electronic permittivity can be far off.", "The remaining notes are on the crystal's structure and ground state.", "Started from a learned potential's guess instead, DFT relaxes the crystal into another form, with space group R-3 and 12.29 Å³ per atom, which is 6 meV per atom lower, and which the energy above the hull doesn't count.", "The magnetic order is undecided, since the lowest states are too close to rank with confidence.", "The gap depends on the order: in r²SCAN and on the same k-points, another state, with opposed spins and no net moment, has a gap that is 0.27 eV wider."]}, "run_times": {"this_property": ["HSE06 single point (8 atoms, 75 k-points, spin-polarised): 31 s on 16 vCPUs (Intel Xeon).", "HSE06 DFPT permittivity and Born charges with their ground state (8 atoms, 75 k-points, further k-points of its own for the field's response, spin-polarised): 5.3 min on 16 vCPUs (Intel Xeon).", "Together these used 94 vCPU-minutes."]}}